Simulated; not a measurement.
{"formula": "Sm2(C4O4)3·4H2O", "space_group": "P2_1/c", "property": "band gap", "method": {"name": "HSE06, without phonons or spin–orbit coupling", "program": "our DFT code", "known_error": "In our tests on crystals other than halides to which it gave 4 to 6 eV, HSE06 missed 14 measured band gaps by 0.4 eV on average, nearly always too narrow, and 28 edges of absorption by as much, either way."}, "notes": ["Real 4f levels can lie within the gap, and absorb light below it.", "Coordinates of k are in the reciprocal axes of the conventional cell.", "The remaining notes are on the crystal's structure and ground state.", "Sm is calculated as trivalent, with its 4f electrons held in the core, so their moment and levels are left out. Its PAW file is pslibrary's, regenerated with an added f projector that was set by agreement with VASP.", "Sm's empty 4f level may really lie below the conduction band, and narrow the gap."], "values": {"band_gap_eV": 4.02, "gap_type": "indirect", "valence_top_at": "Γ", "conduction_bottom_at": "zone-boundary point k = (0, 0.5, 0.5)", "least_direct_gap_eV": 4.09, "least_direct_gap_at": "Γ"}, "structure": {"cell": {"a": 6.959, "b": 16.458, "c": 6.883, "beta": 102.66}, "sites": [["Sm", "4e", 0.2413, 0.0804, 0.487], ["H", "4e", 0.0787, 0.0854, 0.0421], ["H", "4e", 0.0956, 0.613, 0.3563], ["H", "4e", 0.2761, 0.2161, 0.1843], ["H", "4e", 0.4862, 0.1768, 0.2239], ["C", "4e", 0.0644, 0.7037, 0.9177], ["C", "4e", 0.1706, 0.6287, 0.918], ["C", "4e", 0.2282, 0.749, 0.865], ["C", "4e", 0.3325, 0.6711, 0.8575], ["C", "4e", 0.3756, 0.0344, 0.9399], ["C", "4e", 0.4768, 0.009, 0.1396], ["O", "4e", 0.0236, 0.0786, 0.1603], ["O", "4e", 0.0989, 0.215, 0.5364], ["O", "4e", 0.1199, 0.5592, 0.9686], ["O", "4e", 0.2284, 0.0737, 0.8517], ["O", "4e", 0.2755, 0.6791, 0.3456], ["O", "4e", 0.3599, 0.1753, 0.2643], ["O", "4e", 0.4664, 0.015, 0.3187], ["O", "4e", 0.4954, 0.6546, 0.8218]], "relaxed_in": "r²SCAN+rVV10", "starting_structure": "a measured one from the Crystallography Open Database"}, "ground_state": {"method": "r²SCAN+rVV10", "program": "our DFT code", "energy_above_hull_meV_per_atom": 237, "band_gap_eV": 3.09, "magnetic_order_without_4f_moments": "none"}, "run_times": {"this_property": ["Our DFT code, HSE06 single point with band energies (76 atoms, 10 k-points, bands at 9 k-points): 12 min on 32 vCPUs (Intel Xeon)."]}}